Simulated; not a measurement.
{"material": "amorphous Sc₀.₇Si₀.₃O₁.₆₅ on 4H-SiC", "family": "amorphous insulators on GaN and silicon carbide", "design": {"channel": "4H-SiC", "host": "Sc", "guest": "Si", "share": 0.3, "nitrogen": 0}, "what": "one periodic stack of amorphous Sc₀.₇Si₀.₃O₁.₆₅ and 4H-SiC(0001), with two interfaces", "formula": "Sc28C120H24O78Si132", "method": "Quenched from the melt with the learned potential PET-MAD, and partly relaxed in r²SCAN with the channel's inner planes held. The barriers use this stack's line-up, HSE06 edges for the channel, and dielectric-dependent PBE0 edges for the vibrating glass. The channel is two mirrored halves, whose backs are capped with hydrogen and face each other across a gap.", "check_against_measurements": {"summary": "Barriers for holes were compared with 18 photoemission values from three groups, mostly of simple oxides on GaN. A change of insulator within one group's values was 0.63 eV off, against 1.03 eV for predicting no change, but among the metal oxides alone it was hardly better than predicting no change. Barriers for electrons failed the same check (1.6 eV off, no better than no change), and oxynitrides, the interface's own dipole and the other properties are unchecked.", "properties": {"barrier for holes": {"bar": "missed, with an error in a change of 0.63 eV, where 0.5 was allowed and predicting no change gives 1.03", "least_change_taken_as_resolved": "0.65 eV"}}, "failed": {"barrier for electrons": "an error in a change of 1.63 eV, against a bar of 0.50 and 1.60 for predicting no change"}}, "caveats": ["The hybrid's gaps of these glasses can miss those of real films by about 2 eV either way. Silica's is 9.9 eV against a measured 8.9 (Afanas'ev and Stesmans, 2000), and MgO's barriers on GaN are 2.3 eV for holes and 0.1 for electrons, against a measured 1.2 and 2.8 (Supardan and colleagues, 2019)."], "caution": "Some of these results are doubtful; see the notes after them.", "quench_ps": 13.8, "barriers_ev": {"electrons": 1.236, "holes": 2.466}, "r2scan_gap_at_one_k_point_ev": 2.387, "largest_force_left_ev_angstrom": 0.075, "structure_from_learned_potential": {"lattice_angstrom": [[9.228, 5.328, 0.0], [-9.228, 5.328, 0.0], [0.0, 0.0, 46.005]], "sites_fractional": [["Si", 0.9996, 0.4954, 0.5955], ["Si", 0.1628, 0.8318, 0.5943], ["Si", 0.9943, 0.9965, 0.5955], ["Si", 0.1631, 0.3358, 0.5957], ["Si", 0.334, 0.6713, 0.5965], ["Si", 0.329, 0.1646, 0.5942], ["Si", 0.4996, 0.5009, 0.5958], ["Si", 0.6654, 0.8308, 0.5968], ["Si", 0.4999, 0.0002, 0.5962], ["Si", 0.6665, 0.3324, 0.5954], ["Si", 0.8332, 0.6648, 0.5965], ["Si", 0.8346, 0.1668, 0.5955], ["C", 0.1653, 0.6644, 0.5824], ["C", 0.3324, 0.9992, 0.5817], ["C", 0.1627, 0.1675, 0.5823], ["C", 0.3326, 0.5017, 0.5831], ["C", 0.5001, 0.8331, 0.5823], ["C", 0.4987, 0.3332, 0.5823], ["C", 0.6667, 0.6655, 0.5826], ["C", 0.8292, 0.998, 0.5823], ["C", 0.6672, 0.1665, 0.5824], ["C", 0.8345, 0.4993, 0.5824], ["C", 0.9962, 0.8313, 0.5814], ["C", 0.9989, 0.3322, 0.581], ["Si", 0.1665, 0.666, 0.5411], ["Si", 0.3334, 0.9999, 0.5408], ["Si", 0.1657, 0.167, 0.541], ["Si", 0.3332, 0.5005, 0.5413], ["Si", 0.5001, 0.8332, 0.5412], ["Si", 0.4999, 0.3335, 0.541], ["Si", 0.6668, 0.6667, 0.5413], ["Si", 0.8321, 0.9994, 0.5412], ["Si", 0.6668, 0.1665, 0.5411], ["Si", 0.8338, 0.5001, 0.5411], ["Si", 0.9988, 0.8327, 0.5408], ["Si", 0.9997, 0.3331, 0.5405], ["C", 0.1667, 0.5, 0.5274], ["C", 0.3333, 0.8333, 0.5274], ["C", 0.1667, 1.0, 0.5274], ["C", 0.3333, 0.3333, 0.5274], ["C", 0.5, 0.6667, 0.5274], ["C", 0.5, 0.1667, 0.5274], ["C", 0.6667, 0.5, 0.5274], ["C", 0.8333, 0.8333, 0.5274], ["C", 0.6667, 1.0, 0.5274], ["C", 0.8333, 0.3333, 0.5274], ["C", 0.0, 0.6667, 0.5274], ["C", 0.0, 0.1667, 0.5274], ["Si", 0.1667, 0.5, 0.4862], ["Si", 0.3333, 0.8333, 0.4862], ["Si", 0.1667, 1.0, 0.4862], ["Si", 0.3333, 0.3333, 0.4862], ["Si", 0.5, 0.6667, 0.4862], ["Si", 0.5, 0.1667, 0.4862], ["Si", 0.6667, 0.5, 0.4862], ["Si", 0.8333, 0.8333, 0.4862], ["Si", 0.6667, 1.0, 0.4862], ["Si", 0.8333, 0.3333, 0.4862], ["Si", 0.0, 0.6667, 0.4862], ["Si", 0.0, 0.1667, 0.4862], ["C", 0.1667, 0.6667, 0.4725], ["C", 0.3333, 0.0, 0.4725], ["C", 0.1667, 0.1667, 0.4725], ["C", 0.3333, 0.5, 0.4725], ["C", 0.5, 0.8333, 0.4725], ["C", 0.5, 0.3333, 0.4725], ["C", 0.6667, 0.6667, 0.4725], ["C", 0.8333, 0.0, 0.4725], ["C", 0.6667, 0.1667, 0.4725], ["C", 0.8333, 0.5, 0.4725], ["C", 0.0, 0.8333, 0.4725], ["C", 0.0, 0.3333, 0.4725], ["Si", 0.1667, 0.6667, 0.4315], ["Si", 0.3333, 0.0, 0.4315], ["Si", 0.1667, 0.1667, 0.4315], ["Si", 0.3333, 0.5, 0.4315], ["Si", 0.5, 0.8333, 0.4315], ["Si", 0.5, 0.3333, 0.4315], ["Si", 0.6667, 0.6667, 0.4315], ["Si", 0.8333, 0.0, 0.4315], ["Si", 0.6667, 0.1667, 0.4315], ["Si", 0.8333, 0.5, 0.4315], ["Si", 0.0, 0.8333, 0.4315], ["Si", 0.0, 0.3333, 0.4315], ["C", 1.0, 0.5, 0.4179], ["C", 0.1667, 0.8333, 0.4179], ["C", 0.0, 0.0, 0.4179], ["C", 0.1667, 0.3333, 0.4179], ["C", 0.3333, 0.6667, 0.4179], ["C", 0.3333, 0.1667, 0.4179], ["C", 0.5, 0.5, 0.4179], ["C", 0.6667, 0.8333, 0.4179], ["C", 0.5, 1.0, 0.4179], ["C", 0.6667, 0.3333, 0.4179], ["C", 0.8333, 0.6667, 0.4179], ["C", 0.8333, 0.1667, 0.4179], ["Si", 1.0, 0.5, 0.3768], ["Si", 0.1667, 0.8333, 0.3768], ["Si", 0.0, 0.0, 0.3768], ["Si", 0.1667, 0.3333, 0.3768], ["Si", 0.3333, 0.6667, 0.3768], ["Si", 0.3333, 0.1667, 0.3768], ["Si", 0.5, 0.5, 0.3768], ["Si", 0.6667, 0.8333, 0.3768], ["Si", 0.5, 1.0, 0.3768], ["Si", 0.6667, 0.3333, 0.3768], ["Si", 0.8333, 0.6667, 0.3768], ["Si", 0.8333, 0.1667, 0.3768], ["C", 0.1667, 0.6667, 0.363], ["C", 0.3333, 0.0, 0.363], ["C", 0.1667, 0.1667, 0.363], ["C", 0.3333, 0.5, 0.363], ["C", 0.5, 0.8333, 0.363], ["C", 0.5, 0.3333, 0.363], ["C", 0.6667, 0.6667, 0.363], ["C", 0.8333, 0.0, 0.363], ["C", 0.6667, 0.1667, 0.363], ["C", 0.8333, 0.5, 0.363], ["C", 0.0, 0.8333, 0.363], ["C", 0.0, 0.3333, 0.363], ["H", 0.1667, 0.6667, 0.3398], ["H", 0.3333, 0.0, 0.3398], ["H", 0.1667, 0.1667, 0.3398], ["H", 0.3333, 0.5, 0.3398], ["H", 0.5, 0.8333, 0.3398], ["H", 0.5, 0.3333, 0.3398], ["H", 0.6667, 0.6667, 0.3398], ["H", 0.8333, 0.0, 0.3398], ["H", 0.6667, 0.1667, 0.3398], ["H", 0.8333, 0.5, 0.3398], ["H", 0.0, 0.8333, 0.3398], ["H", 0.0, 0.3333, 0.3398], ["Si", 0.0005, 0.5045, 0.9999], ["Si", 0.1707, 0.8415, 0.9986], ["Si", 0.0016, 0.0053, 0.9988], ["Si", 0.1688, 0.3372, 0.0012], ["Si", 0.3364, 0.6714, 0.9991], ["Si", 0.3328, 0.1706, 0.0006], ["Si", 0.4996, 0.5011, 0.001], ["Si", 0.6603, 0.8358, 0.9977], ["Si", 0.5009, 0.0099, 0.0001], ["Si", 0.6697, 0.3382, 0.0006], ["Si", 0.8366, 0.6737, 0.9994], ["Si", 0.8333, 0.1735, 0.9989], ["C", 0.1684, 0.6713, 0.012], ["C", 0.3328, 0.005, 0.014], ["C", 0.1665, 0.1697, 0.0143], ["C", 0.3352, 0.5047, 0.0142], ["C", 0.4997, 0.8392, 0.0132], ["C", 0.5017, 0.3358, 0.0139], ["C", 0.6665, 0.671, 0.0123], ["C", 0.8308, 0.0029, 0.0111], ["C", 0.6695, 0.1723, 0.0143], ["C", 0.835, 0.5062, 0.0139], ["C", 0.0026, 0.8383, 0.0132], ["C", 0.0014, 0.3372, 0.0134], ["Si", 0.167, 0.6676, 0.0541], ["Si", 0.3328, 0.0007, 0.0548], ["Si", 0.1664, 0.1666, 0.0549], ["Si", 0.3337, 0.5011, 0.055], ["Si", 0.5002, 0.8343, 0.0543], ["Si", 0.5004, 0.3334, 0.0549], ["Si", 0.6667, 0.6677, 0.0542], ["Si", 0.8324, 0.0003, 0.0537], ["Si", 0.6673, 0.1675, 0.0548], ["Si", 0.8337, 0.5013, 0.0547], ["Si", 0.0008, 0.8343, 0.0543], ["Si", 0.9999, 0.3337, 0.0546], ["C", 0.1667, 0.5, 0.0683], ["C", 0.3333, 0.8333, 0.0683], ["C", 0.1667, 1.0, 0.0683], ["C", 0.3333, 0.3333, 0.0683], ["C", 0.5, 0.6667, 0.0683], ["C", 0.5, 0.1667, 0.0683], ["C", 0.6667, 0.5, 0.0683], ["C", 0.8333, 0.8333, 0.0683], ["C", 0.6667, 1.0, 0.0683], ["C", 0.8333, 0.3333, 0.0683], ["C", 0.0, 0.6667, 0.0683], ["C", 0.0, 0.1667, 0.0683], ["Si", 0.1667, 0.5, 0.1095], ["Si", 0.3333, 0.8333, 0.1095], ["Si", 0.1667, 1.0, 0.1095], ["Si", 0.3333, 0.3333, 0.1095], ["Si", 0.5, 0.6667, 0.1095], ["Si", 0.5, 0.1667, 0.1095], ["Si", 0.6667, 0.5, 0.1095], ["Si", 0.8333, 0.8333, 0.1095], ["Si", 0.6667, 1.0, 0.1095], ["Si", 0.8333, 0.3333, 0.1095], ["Si", 0.0, 0.6667, 0.1095], ["Si", 0.0, 0.1667, 0.1095], ["C", 0.1667, 0.6667, 0.1232], ["C", 0.3333, 0.0, 0.1232], ["C", 0.1667, 0.1667, 0.1232], ["C", 0.3333, 0.5, 0.1232], ["C", 0.5, 0.8333, 0.1232], ["C", 0.5, 0.3333, 0.1232], ["C", 0.6667, 0.6667, 0.1232], ["C", 0.8333, 0.0, 0.1232], ["C", 0.6667, 0.1667, 0.1232], ["C", 0.8333, 0.5, 0.1232], ["C", 0.0, 0.8333, 0.1232], ["C", 0.0, 0.3333, 0.1232], ["Si", 0.1667, 0.6667, 0.1642], ["Si", 0.3333, 0.0, 0.1642], ["Si", 0.1667, 0.1667, 0.1642], ["Si", 0.3333, 0.5, 0.1642], ["Si", 0.5, 0.8333, 0.1642], ["Si", 0.5, 0.3333, 0.1642], ["Si", 0.6667, 0.6667, 0.1642], ["Si", 0.8333, 0.0, 0.1642], ["Si", 0.6667, 0.1667, 0.1642], ["Si", 0.8333, 0.5, 0.1642], ["Si", 0.0, 0.8333, 0.1642], ["Si", 0.0, 0.3333, 0.1642], ["C", 1.0, 0.5, 0.1778], ["C", 0.1667, 0.8333, 0.1778], ["C", 0.0, 0.0, 0.1778], ["C", 0.1667, 0.3333, 0.1778], ["C", 0.3333, 0.6667, 0.1778], ["C", 0.3333, 0.1667, 0.1778], ["C", 0.5, 0.5, 0.1778], ["C", 0.6667, 0.8333, 0.1778], ["C", 0.5, 1.0, 0.1778], ["C", 0.6667, 0.3333, 0.1778], ["C", 0.8333, 0.6667, 0.1778], ["C", 0.8333, 0.1667, 0.1778], ["Si", 1.0, 0.5, 0.2189], ["Si", 0.1667, 0.8333, 0.2189], ["Si", 0.0, 0.0, 0.2189], ["Si", 0.1667, 0.3333, 0.2189], ["Si", 0.3333, 0.6667, 0.2189], ["Si", 0.3333, 0.1667, 0.2189], ["Si", 0.5, 0.5, 0.2189], ["Si", 0.6667, 0.8333, 0.2189], ["Si", 0.5, 1.0, 0.2189], ["Si", 0.6667, 0.3333, 0.2189], ["Si", 0.8333, 0.6667, 0.2189], ["Si", 0.8333, 0.1667, 0.2189], ["C", 0.1667, 0.6667, 0.2326], ["C", 0.3333, 0.0, 0.2326], ["C", 0.1667, 0.1667, 0.2326], ["C", 0.3333, 0.5, 0.2326], ["C", 0.5, 0.8333, 0.2326], ["C", 0.5, 0.3333, 0.2326], ["C", 0.6667, 0.6667, 0.2326], ["C", 0.8333, 0.0, 0.2326], ["C", 0.6667, 0.1667, 0.2326], ["C", 0.8333, 0.5, 0.2326], ["C", 0.0, 0.8333, 0.2326], ["C", 0.0, 0.3333, 0.2326], ["H", 0.1667, 0.6667, 0.2559], ["H", 0.3333, 0.0, 0.2559], ["H", 0.1667, 0.1667, 0.2559], ["H", 0.3333, 0.5, 0.2559], ["H", 0.5, 0.8333, 0.2559], ["H", 0.5, 0.3333, 0.2559], ["H", 0.6667, 0.6667, 0.2559], ["H", 0.8333, 0.0, 0.2559], ["H", 0.6667, 0.1667, 0.2559], ["H", 0.8333, 0.5, 0.2559], ["H", 0.0, 0.8333, 0.2559], ["H", 0.0, 0.3333, 0.2559], ["O", 0.3261, 0.3408, 0.9177], ["Sc", 0.2787, 0.0573, 0.8701], ["O", 0.5435, 0.8004, 0.7469], ["O", 0.4734, 0.184, 0.6856], ["O", 0.4947, 0.5007, 0.6321], ["O", 0.8795, 0.7286, 0.8312], ["O", 0.9987, 0.6154, 0.6849], ["O", 0.6326, 0.817, 0.9615], ["O", 0.8541, 0.7918, 0.9097], ["O", 0.0476, 0.5314, 0.8278], ["O", 0.321, 0.162, 0.6299], ["O", 0.1388, 0.835, 0.731], ["Si", 0.7917, 0.4567, 0.8936], ["Sc", 0.6823, 0.657, 0.9327], ["Si", 0.9346, 0.0836, 0.843], ["O", 0.0825, 0.3749, 0.7918], ["O", 0.008, 0.0087, 0.9638], ["O", 0.1515, 0.9161, 0.9024], ["Sc", 0.7736, 0.2996, 0.7673], ["Sc", 0.57, 0.3493, 0.718], ["O", 0.6531, 0.071, 0.7721], ["Sc", 0.004, 0.9127, 0.7269], ["O", 0.6658, 0.3372, 0.6309], ["Si", 0.2118, 0.7883, 0.7553], ["O", 0.4982, 0.0298, 0.9658], ["O", 0.3479, 0.2678, 0.8561], ["Sc", 0.8516, 0.5324, 0.8328], ["Sc", 0.8161, 0.1784, 0.7096], ["Sc", 0.4899, 0.313, 0.6546], ["O", 0.8823, 0.7646, 0.7646], ["Si", 0.7967, 0.5871, 0.7612], ["O", 0.8891, 0.339, 0.6779], ["Sc", 0.0251, 0.504, 0.7175], ["O", 0.2109, 0.6361, 0.7476], ["O", 0.7753, 0.0529, 0.8511], ["O", 0.2747, 0.287, 0.7846], ["O", 0.3258, 0.3445, 0.6797], ["O", 0.3777, 0.1083, 0.7915], ["O", 0.7116, 0.3559, 0.8644], ["Si", 0.174, 0.2457, 0.6976], ["O", 0.3836, 0.1964, 0.7385], ["O", 0.1544, 0.83, 0.6293], ["O", 0.1797, 0.3093, 0.7292], ["O", 0.662, 0.8195, 0.6327], ["Sc", 0.1502, 0.0064, 0.6537], ["O", 0.0081, 0.0216, 0.8643], ["O", 0.7658, 0.4874, 0.7909], ["O", 0.159, 0.7786, 0.7883], ["O", 0.1502, 0.3559, 0.6321], ["O", 0.4552, 0.0408, 0.8488], ["Sc", 0.3415, 0.5195, 0.6586], ["Sc", 0.3781, 0.689, 0.7151], ["O", 0.834, 0.203, 0.9632], ["Sc", 0.2367, 0.6059, 0.7998], ["O", 0.9799, 0.4877, 0.9643], ["O", 0.6487, 0.5274, 0.7429], ["Sc", 0.0511, 0.2055, 0.7628], ["Sc", 0.9695, 0.8176, 0.8738], ["O", 0.3333, 0.1921, 0.9646], ["O", 0.336, 0.6802, 0.6329], ["O", 0.3874, 0.8418, 0.6903], ["Si", 0.5196, 0.9122, 0.7679], ["Sc", 0.344, 0.0127, 0.7088], ["O", 0.1245, 0.0409, 0.7637], ["Sc", 0.3346, 0.9435, 0.815], ["Sc", 0.1891, 0.7254, 0.664], ["O", 0.4839, 0.4791, 0.9648], ["Sc", 0.0051, 0.8818, 0.803], ["Sc", 0.2619, 0.3386, 0.8263], ["O", 0.891, 0.0322, 0.7341], ["Sc", 0.6654, 0.1526, 0.8497], ["Si", 0.8341, 0.3476, 0.9511], ["O", 0.5128, 0.6598, 0.918], ["O", 0.8413, 0.687, 0.9638], ["Si", 0.3292, 0.3367, 0.9518], ["O", 0.6708, 0.4879, 0.9082], ["O", 0.9358, 0.3036, 0.7431], ["O", 0.0386, 0.2712, 0.8432], ["O", 0.6852, 0.2561, 0.7272], ["O", 0.9193, 0.5979, 0.8778], ["O", 0.8269, 0.6518, 0.6324], ["Sc", 0.7034, 0.6865, 0.6634], ["O", 0.4267, 0.8239, 0.7965], ["O", 0.9959, 0.4739, 0.632], ["Si", 0.4784, 0.7579, 0.9393], ["O", 0.1438, 0.0798, 0.6977], ["O", 0.0351, 0.2318, 0.6784], ["O", 0.8349, 0.3664, 0.9161], ["O", 0.9005, 0.5339, 0.7451], ["O", 0.8602, 0.183, 0.631], ["O", 0.1913, 0.3408, 0.9658], ["Si", 0.9873, 0.3099, 0.6514], ["Sc", 0.3646, 0.9847, 0.933], ["O", 0.3488, 0.6727, 0.9637], ["O", 0.8342, 0.8006, 0.6964], ["O", 0.5209, 0.6816, 0.6844], ["O", 0.6581, 0.4814, 0.679], ["O", 0.9895, 0.9879, 0.6304], ["O", 0.4417, 0.8621, 0.9207], ["O", 0.9614, 0.0496, 0.809], ["O", 0.691, 0.3459, 0.9648], ["O", 0.1808, 0.8586, 0.9629], ["O", 0.5071, 0.9977, 0.6312], ["Sc", 0.4691, 0.3418, 0.8924], ["O", 0.3849, 0.9158, 0.7486], ["Si", 0.9904, 0.3612, 0.8209], ["Sc", 0.5468, 0.8864, 0.6597], ["Sc", 0.7143, 0.8595, 0.7193], ["O", 0.3322, 0.5401, 0.8239], ["O", 0.2146, 0.5518, 0.6882], ["O", 0.8167, 0.2868, 0.8159], ["Si", 0.2995, 0.1634, 0.7695], ["Sc", 0.0155, 0.8641, 0.9395], ["O", 0.1621, 0.9235, 0.8363], ["Sc", 0.8352, 0.4884, 0.6593], ["O", 0.1993, 0.8991, 0.6796], ["O", 0.6872, 0.9872, 0.6919], ["O", 0.4322, 0.1486, 0.9024]]}, "structure_after_r2scan": {"lattice_angstrom": [[9.228, 5.328, 0.0], [-9.228, 5.328, 0.0], [0.0, 0.0, 46.005]], "sites_fractional": [["Si", 0.9993, 0.4931, 0.5953], ["Si", 0.1629, 0.8297, 0.5946], ["Si", 0.9954, 0.9953, 0.5959], ["Si", 0.1623, 0.3329, 0.5954], ["Si", 0.3341, 0.6693, 0.5966], ["Si", 0.3291, 0.1621, 0.5942], ["Si", 0.4997, 0.4982, 0.5959], ["Si", 0.6661, 0.8288, 0.5966], ["Si", 0.5002, 0.998, 0.5964], ["Si", 0.6664, 0.33, 0.5954], ["Si", 0.8334, 0.6629, 0.5964], ["Si", 0.8343, 0.1644, 0.5953], ["C", 0.1652, 0.6626, 0.5826], ["C", 0.3324, 0.9969, 0.5819], ["C", 0.1633, 0.1659, 0.5823], ["C", 0.3325, 0.4997, 0.5833], ["C", 0.5004, 0.8313, 0.5825], ["C", 0.4986, 0.3311, 0.5823], ["C", 0.6667, 0.6634, 0.5826], ["C", 0.83, 0.9964, 0.5824], ["C", 0.6669, 0.1644, 0.5824], ["C", 0.8343, 0.4974, 0.5825], ["C", 0.9968, 0.8298, 0.5817], ["C", 0.9984, 0.3302, 0.5809], ["Si", 0.1664, 0.6657, 0.5411], ["Si", 0.3334, 0.9993, 0.5409], ["Si", 0.1656, 0.1666, 0.5411], ["Si", 0.3332, 0.5001, 0.5413], ["Si", 0.5001, 0.8329, 0.5413], ["Si", 0.4999, 0.3331, 0.541], ["Si", 0.6669, 0.6663, 0.5413], ["Si", 0.8323, 0.999, 0.5412], ["Si", 0.6667, 0.166, 0.5412], ["Si", 0.8339, 0.4998, 0.5411], ["Si", 0.9989, 0.8325, 0.541], ["Si", 0.9996, 0.3327, 0.5404], ["C", 0.1667, 0.5, 0.5274], ["C", 0.3333, 0.8333, 0.5274], ["C", 0.1667, 1.0, 0.5274], ["C", 0.3333, 0.3333, 0.5274], ["C", 0.5, 0.6667, 0.5274], ["C", 0.5, 0.1667, 0.5274], ["C", 0.6667, 0.5, 0.5274], ["C", 0.8333, 0.8333, 0.5274], ["C", 0.6667, 1.0, 0.5274], ["C", 0.8333, 0.3333, 0.5274], ["C", 0.0, 0.6667, 0.5274], ["C", 0.0, 0.1667, 0.5274], ["Si", 0.1667, 0.5, 0.4862], ["Si", 0.3333, 0.8333, 0.4862], ["Si", 0.1667, 1.0, 0.4862], ["Si", 0.3333, 0.3333, 0.4862], ["Si", 0.5, 0.6667, 0.4862], ["Si", 0.5, 0.1667, 0.4862], ["Si", 0.6667, 0.5, 0.4862], ["Si", 0.8333, 0.8333, 0.4862], ["Si", 0.6667, 1.0, 0.4862], ["Si", 0.8333, 0.3333, 0.4862], ["Si", 0.0, 0.6667, 0.4862], ["Si", 0.0, 0.1667, 0.4862], ["C", 0.1667, 0.6667, 0.4725], ["C", 0.3333, 0.0, 0.4725], ["C", 0.1667, 0.1667, 0.4725], ["C", 0.3333, 0.5, 0.4725], ["C", 0.5, 0.8333, 0.4725], ["C", 0.5, 0.3333, 0.4725], ["C", 0.6667, 0.6667, 0.4725], ["C", 0.8333, 0.0, 0.4725], ["C", 0.6667, 0.1667, 0.4725], ["C", 0.8333, 0.5, 0.4725], ["C", 0.0, 0.8333, 0.4725], ["C", 0.0, 0.3333, 0.4725], ["Si", 0.1667, 0.6667, 0.4315], ["Si", 0.3333, 0.0, 0.4315], ["Si", 0.1667, 0.1667, 0.4315], ["Si", 0.3333, 0.5, 0.4315], ["Si", 0.5, 0.8333, 0.4315], ["Si", 0.5, 0.3333, 0.4315], ["Si", 0.6667, 0.6667, 0.4315], ["Si", 0.8333, 0.0, 0.4315], ["Si", 0.6667, 0.1667, 0.4315], ["Si", 0.8333, 0.5, 0.4315], ["Si", 0.0, 0.8333, 0.4315], ["Si", 0.0, 0.3333, 0.4315], ["C", 1.0, 0.5, 0.4179], ["C", 0.1667, 0.8333, 0.4179], ["C", 0.0, 0.0, 0.4179], ["C", 0.1667, 0.3333, 0.4179], ["C", 0.3333, 0.6667, 0.4179], ["C", 0.3333, 0.1667, 0.4179], ["C", 0.5, 0.5, 0.4179], ["C", 0.6667, 0.8333, 0.4179], ["C", 0.5, 1.0, 0.4179], ["C", 0.6667, 0.3333, 0.4179], ["C", 0.8333, 0.6667, 0.4179], ["C", 0.8333, 0.1667, 0.4179], ["Si", 1.0, 0.5, 0.3768], ["Si", 0.1667, 0.8333, 0.3768], ["Si", 0.0, 0.0, 0.3768], ["Si", 0.1667, 0.3333, 0.3768], ["Si", 0.3333, 0.6667, 0.3768], ["Si", 0.3333, 0.1667, 0.3768], ["Si", 0.5, 0.5, 0.3768], ["Si", 0.6667, 0.8333, 0.3768], ["Si", 0.5, 1.0, 0.3768], ["Si", 0.6667, 0.3333, 0.3768], ["Si", 0.8333, 0.6667, 0.3768], ["Si", 0.8333, 0.1667, 0.3768], ["C", 0.1667, 0.6667, 0.363], ["C", 0.3333, 0.0, 0.363], ["C", 0.1667, 0.1667, 0.363], ["C", 0.3333, 0.5, 0.363], ["C", 0.5, 0.8333, 0.363], ["C", 0.5, 0.3333, 0.363], ["C", 0.6667, 0.6667, 0.363], ["C", 0.8333, 0.0, 0.363], ["C", 0.6667, 0.1667, 0.363], ["C", 0.8333, 0.5, 0.363], ["C", 0.0, 0.8333, 0.363], ["C", 0.0, 0.3333, 0.363], ["H", 0.1667, 0.6667, 0.3398], ["H", 0.3333, 0.0, 0.3398], ["H", 0.1667, 0.1667, 0.3398], ["H", 0.3333, 0.5, 0.3398], ["H", 0.5, 0.8333, 0.3398], ["H", 0.5, 0.3333, 0.3398], ["H", 0.6667, 0.6667, 0.3398], ["H", 0.8333, 0.0, 0.3398], ["H", 0.6667, 0.1667, 0.3398], ["H", 0.8333, 0.5, 0.3398], ["H", 0.0, 0.8333, 0.3398], ["H", 0.0, 0.3333, 0.3398], ["Si", 0.0001, 0.502, 0.0001], ["Si", 0.1703, 0.8387, 0.999], ["Si", 0.0015, 0.0029, 0.9988], ["Si", 0.1691, 0.3354, 0.0011], ["Si", 0.3368, 0.6694, 0.9993], ["Si", 0.3328, 0.1687, 0.0009], ["Si", 0.4995, 0.499, 0.0012], ["Si", 0.6606, 0.8338, 0.998], ["Si", 0.5007, 0.0072, 0.0004], ["Si", 0.6696, 0.3359, 0.0008], ["Si", 0.836, 0.6711, 0.9998], ["Si", 0.8333, 0.1709, 0.9994], ["C", 0.1684, 0.669, 0.0119], ["C", 0.3328, 0.0031, 0.014], ["C", 0.166, 0.1678, 0.0143], ["C", 0.3352, 0.5031, 0.0142], ["C", 0.4998, 0.8373, 0.0134], ["C", 0.502, 0.3341, 0.014], ["C", 0.6664, 0.669, 0.0124], ["C", 0.8312, 0.0009, 0.0112], ["C", 0.669, 0.17, 0.0144], ["C", 0.835, 0.5044, 0.014], ["C", 0.0022, 0.8362, 0.0133], ["C", 0.0019, 0.3354, 0.0134], ["Si", 0.1669, 0.6671, 0.054], ["Si", 0.3327, 0.0004, 0.0547], ["Si", 0.1661, 0.1662, 0.0548], ["Si", 0.3337, 0.5008, 0.0549], ["Si", 0.5002, 0.834, 0.0543], ["Si", 0.5005, 0.3331, 0.0549], ["Si", 0.6665, 0.6672, 0.0542], ["Si", 0.8324, 1.0, 0.0537], ["Si", 0.6671, 0.167, 0.0548], ["Si", 0.8337, 0.501, 0.0547], ["Si", 0.0008, 0.8339, 0.0543], ["Si", 0.0002, 0.3334, 0.0546], ["C", 0.1667, 0.5, 0.0683], ["C", 0.3333, 0.8333, 0.0683], ["C", 0.1667, 1.0, 0.0683], ["C", 0.3333, 0.3333, 0.0683], ["C", 0.5, 0.6667, 0.0683], ["C", 0.5, 0.1667, 0.0683], ["C", 0.6667, 0.5, 0.0683], ["C", 0.8333, 0.8333, 0.0683], ["C", 0.6667, 1.0, 0.0683], ["C", 0.8333, 0.3333, 0.0683], ["C", 0.0, 0.6667, 0.0683], ["C", 0.0, 0.1667, 0.0683], ["Si", 0.1667, 0.5, 0.1095], ["Si", 0.3333, 0.8333, 0.1095], ["Si", 0.1667, 1.0, 0.1095], ["Si", 0.3333, 0.3333, 0.1095], ["Si", 0.5, 0.6667, 0.1095], ["Si", 0.5, 0.1667, 0.1095], ["Si", 0.6667, 0.5, 0.1095], ["Si", 0.8333, 0.8333, 0.1095], ["Si", 0.6667, 1.0, 0.1095], ["Si", 0.8333, 0.3333, 0.1095], ["Si", 0.0, 0.6667, 0.1095], ["Si", 0.0, 0.1667, 0.1095], ["C", 0.1667, 0.6667, 0.1232], ["C", 0.3333, 0.0, 0.1232], ["C", 0.1667, 0.1667, 0.1232], ["C", 0.3333, 0.5, 0.1232], ["C", 0.5, 0.8333, 0.1232], ["C", 0.5, 0.3333, 0.1232], ["C", 0.6667, 0.6667, 0.1232], ["C", 0.8333, 0.0, 0.1232], ["C", 0.6667, 0.1667, 0.1232], ["C", 0.8333, 0.5, 0.1232], ["C", 0.0, 0.8333, 0.1232], ["C", 0.0, 0.3333, 0.1232], ["Si", 0.1667, 0.6667, 0.1642], ["Si", 0.3333, 0.0, 0.1642], ["Si", 0.1667, 0.1667, 0.1642], ["Si", 0.3333, 0.5, 0.1642], ["Si", 0.5, 0.8333, 0.1642], ["Si", 0.5, 0.3333, 0.1642], ["Si", 0.6667, 0.6667, 0.1642], ["Si", 0.8333, 0.0, 0.1642], ["Si", 0.6667, 0.1667, 0.1642], ["Si", 0.8333, 0.5, 0.1642], ["Si", 0.0, 0.8333, 0.1642], ["Si", 0.0, 0.3333, 0.1642], ["C", 1.0, 0.5, 0.1778], ["C", 0.1667, 0.8333, 0.1778], ["C", 0.0, 0.0, 0.1778], ["C", 0.1667, 0.3333, 0.1778], ["C", 0.3333, 0.6667, 0.1778], ["C", 0.3333, 0.1667, 0.1778], ["C", 0.5, 0.5, 0.1778], ["C", 0.6667, 0.8333, 0.1778], ["C", 0.5, 1.0, 0.1778], ["C", 0.6667, 0.3333, 0.1778], ["C", 0.8333, 0.6667, 0.1778], ["C", 0.8333, 0.1667, 0.1778], ["Si", 1.0, 0.5, 0.2189], ["Si", 0.1667, 0.8333, 0.2189], ["Si", 0.0, 0.0, 0.2189], ["Si", 0.1667, 0.3333, 0.2189], ["Si", 0.3333, 0.6667, 0.2189], ["Si", 0.3333, 0.1667, 0.2189], ["Si", 0.5, 0.5, 0.2189], ["Si", 0.6667, 0.8333, 0.2189], ["Si", 0.5, 1.0, 0.2189], ["Si", 0.6667, 0.3333, 0.2189], ["Si", 0.8333, 0.6667, 0.2189], ["Si", 0.8333, 0.1667, 0.2189], ["C", 0.1667, 0.6667, 0.2326], ["C", 0.3333, 0.0, 0.2326], ["C", 0.1667, 0.1667, 0.2326], ["C", 0.3333, 0.5, 0.2326], ["C", 0.5, 0.8333, 0.2326], ["C", 0.5, 0.3333, 0.2326], ["C", 0.6667, 0.6667, 0.2326], ["C", 0.8333, 0.0, 0.2326], ["C", 0.6667, 0.1667, 0.2326], ["C", 0.8333, 0.5, 0.2326], ["C", 0.0, 0.8333, 0.2326], ["C", 0.0, 0.3333, 0.2326], ["H", 0.1667, 0.6667, 0.2559], ["H", 0.3333, 0.0, 0.2559], ["H", 0.1667, 0.1667, 0.2559], ["H", 0.3333, 0.5, 0.2559], ["H", 0.5, 0.8333, 0.2559], ["H", 0.5, 0.3333, 0.2559], ["H", 0.6667, 0.6667, 0.2559], ["H", 0.8333, 0.0, 0.2559], ["H", 0.6667, 0.1667, 0.2559], ["H", 0.8333, 0.5, 0.2559], ["H", 0.0, 0.8333, 0.2559], ["H", 0.0, 0.3333, 0.2559], ["O", 0.3306, 0.3357, 0.9176], ["Sc", 0.2767, 0.0394, 0.8703], ["O", 0.544, 0.7811, 0.747], ["O", 0.471, 0.1739, 0.6852], ["O", 0.496, 0.4961, 0.6322], ["O", 0.8823, 0.7093, 0.8309], ["O", 0.0011, 0.6084, 0.685], ["O", 0.6337, 0.8142, 0.9618], ["O", 0.8535, 0.7746, 0.9094], ["O", 0.049, 0.511, 0.8275], ["O", 0.3218, 0.1574, 0.6299], ["O", 0.1439, 0.8208, 0.7311], ["Si", 0.7892, 0.4408, 0.8933], ["Sc", 0.68, 0.643, 0.9329], ["Si", 0.9366, 0.064, 0.843], ["O", 0.0767, 0.3528, 0.7908], ["O", 0.0066, 0.0017, 0.9638], ["O", 0.1495, 0.8997, 0.9025], ["Sc", 0.7726, 0.2785, 0.7672], ["Sc", 0.5685, 0.3341, 0.7182], ["O", 0.6548, 0.0503, 0.7732], ["Sc", 0.0071, 0.8962, 0.7253], ["O", 0.6659, 0.3338, 0.6309], ["Si", 0.2142, 0.7723, 0.7555], ["O", 0.497, 0.0244, 0.966], ["O", 0.3455, 0.2478, 0.8557], ["Sc", 0.8534, 0.5131, 0.8325], ["Sc", 0.8122, 0.1687, 0.7079], ["Sc", 0.4901, 0.3062, 0.6547], ["O", 0.8838, 0.7441, 0.7643], ["Si", 0.796, 0.5674, 0.7609], ["O", 0.8819, 0.3323, 0.6772], ["Sc", 0.0267, 0.4913, 0.7166], ["O", 0.2108, 0.619, 0.7474], ["O", 0.7766, 0.0324, 0.8509], ["O", 0.2717, 0.2667, 0.7835], ["O", 0.3205, 0.3332, 0.6785], ["O", 0.3724, 0.0875, 0.7917], ["O", 0.7106, 0.3373, 0.8644], ["Si", 0.1691, 0.2364, 0.6966], ["O", 0.3821, 0.1756, 0.7382], ["O", 0.1544, 0.8256, 0.6298], ["O", 0.1805, 0.2988, 0.7285], ["O", 0.6619, 0.8147, 0.6325], ["Sc", 0.1536, 0.0005, 0.6535], ["O", 0.0124, 0.0064, 0.8649], ["O", 0.7702, 0.4674, 0.7904], ["O", 0.1589, 0.761, 0.7884], ["O", 0.1479, 0.3513, 0.6318], ["O", 0.4576, 0.0247, 0.849], ["Sc", 0.3379, 0.51, 0.6577], ["Sc", 0.3794, 0.6751, 0.7148], ["O", 0.8338, 0.1981, 0.9637], ["Sc", 0.236, 0.5834, 0.7994], ["O", 0.9787, 0.4834, 0.9644], ["O", 0.6438, 0.5066, 0.744], ["Sc", 0.0517, 0.1877, 0.7615], ["Sc", 0.9698, 0.7989, 0.874], ["O", 0.3336, 0.1895, 0.9649], ["O", 0.3368, 0.6768, 0.6331], ["O", 0.3887, 0.8307, 0.6905], ["Si", 0.5211, 0.8918, 0.7686], ["Sc", 0.3553, 0.9986, 0.7091], ["O", 0.123, 0.0216, 0.7626], ["Sc", 0.3352, 0.9243, 0.8156], ["Sc", 0.1909, 0.7212, 0.6642], ["O", 0.4846, 0.4757, 0.9649], ["Sc", 0.0068, 0.8602, 0.8023], ["Sc", 0.2578, 0.3118, 0.8256], ["O", 0.8941, 0.0149, 0.7347], ["Sc", 0.6666, 0.1331, 0.8504], ["Si", 0.8339, 0.3419, 0.9516], ["O", 0.5153, 0.6543, 0.9185], ["O", 0.8395, 0.6822, 0.964], ["Si", 0.3305, 0.3334, 0.9518], ["O", 0.6686, 0.4738, 0.9074], ["O", 0.9323, 0.2854, 0.7417], ["O", 0.0386, 0.2518, 0.8428], ["O", 0.6763, 0.2314, 0.7277], ["O", 0.9187, 0.5799, 0.8774], ["O", 0.8271, 0.6483, 0.6324], ["Sc", 0.698, 0.6764, 0.6629], ["O", 0.426, 0.8018, 0.7968], ["O", 0.9957, 0.4696, 0.6321], ["Si", 0.4818, 0.7538, 0.9397], ["O", 0.1295, 0.0685, 0.6961], ["O", 0.0324, 0.2337, 0.6785], ["O", 0.8332, 0.3543, 0.9164], ["O", 0.8947, 0.5127, 0.7433], ["O", 0.8582, 0.1788, 0.6309], ["O", 0.1933, 0.3386, 0.9657], ["Si", 0.9845, 0.3077, 0.6507], ["Sc", 0.3625, 0.9735, 0.9336], ["O", 0.3509, 0.6712, 0.9639], ["O", 0.8299, 0.7842, 0.6964], ["O", 0.5172, 0.6691, 0.6837], ["O", 0.6567, 0.4722, 0.6795], ["O", 0.9943, 0.9889, 0.6308], ["O", 0.4455, 0.8571, 0.9206], ["O", 0.9669, 0.0302, 0.8094], ["O", 0.6917, 0.3427, 0.965], ["O", 0.1788, 0.8529, 0.9632], ["O", 0.5067, 0.9937, 0.6315], ["Sc", 0.4665, 0.3275, 0.8919], ["O", 0.3882, 0.8983, 0.7493], ["Si", 0.9892, 0.3404, 0.8205], ["Sc", 0.5462, 0.8782, 0.6591], ["Sc", 0.7176, 0.8491, 0.7198], ["O", 0.3275, 0.5134, 0.8232], ["O", 0.2139, 0.5438, 0.6877], ["O", 0.8155, 0.267, 0.8164], ["Si", 0.2968, 0.1421, 0.769], ["Sc", 0.013, 0.856, 0.9398], ["O", 0.1627, 0.9024, 0.8367], ["Sc", 0.835, 0.4859, 0.6591], ["O", 0.202, 0.8948, 0.6807], ["O", 0.6859, 0.9734, 0.6921], ["O", 0.4281, 0.1353, 0.9025]]}, "definitions": "The barrier for holes is the channel's valence edge less the insulator's, and that for electrons is the insulator's conduction edge less the channel's. By our own rule, the glass's valence edge passes over one filled level for every 20 anions, which in oxides usually puts it 0.2 to 0.7 eV under the highest, and with nitrogen can put it further. Its conduction edge passes over up to as many empty levels that are spread over fewer than ten atoms.", "notes_on_the_results": {"known_limit": "Against 12 measured cases on GaN and SiC, ten of this method's conduction edges were within about 0.8 eV, as often high as low. MgO's was about 3 eV too low, and that of an oxide of Al and Ti 1.5 eV too high. So a change in the barrier for electrons between insulators was no better than predicting none. "}, "run_times": ["r²SCAN and HSE06 on the channel's crystal (8 atoms): 8 s on 16 vCPUs (Intel Xeon).", "melt, quench and vibrations of the glass with PET-MAD, 6 runs (106 atoms): 912 to 1,011 s each on 4 vCPUs (Intel Xeon).", "r²SCAN relaxation of the glass in the DFT code, 6 runs (106 atoms): 208 to 504 s each on 16 vCPUs (AMD EPYC, Intel Xeon).", "levels of the glass in the DFT code, once with HSE06 and twice with dielectric-dependent PBE0, 6 runs (106 atoms): 251 to 939 s each on 16 vCPUs (AMD EPYC, Intel Xeon).", "melt and quench of the insulator on the channel with PET-MAD, 10 runs (286 atoms): 1,022 to 4,413 s each on 16 vCPUs (AMD EPYC, Intel Xeon).", "r²SCAN relaxation of the stack in the DFT code, 10 runs (382 atoms): 162 to 397 s each on 16 vCPUs (AMD EPYC, Intel Xeon)."]}